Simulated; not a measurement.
{"formula": "Na4Ni3MnO8", "space_group": "C2/m", "property": "orbital make-up of the electronic states", "method": {"name": "r²SCAN+U (U = 2.4 eV on Ni and 1.7 eV on Mn), with Löwdin's projections of the states", "program": "our DFT code", "known_error": "In our tests on eleven compounds of Cr to Ni, VASP's U, which acts on other orbitals than our DFT code's, gave the d states 1 to 9 points more of the valence edge, in one made the lowest empty state another band's, and moved the d states' centre up by up to 0.4 eV and the anion's p down by up to 0.6 in the five where those were compared, while another choice of orbitals often changes a share by 10 to 60% of itself."}, "notes": ["Our DFT code projects the states on free atoms' orbitals, made orthogonal by Löwdin's method, and our own script averages over energy, so counts and shares are approximate.", "A shell's centre is the mean energy of the middle 80% of its filled states, over all its element's atoms, and its marks are the means around their 10% and 90% points. Its count includes its share of the bonds, so a formally empty shell has one too.", "What a shell has below the lowest energy that is counted, as in the 2s bands of N, O and F, is left out, so its count can be short.", "Energies are from the valence-band top, and states are counted down to −12 eV. A shell may have gaps between its marks, so its centre is a mean and needn't be a level. Weight in a distant band can pull a mark far out, and the centre too.", "The U lowers the filled states of the shell that it acts on and raises the empty ones, so these figures depend on its size.", "The shares of the highest filled and the lowest empty state are means over any states that are degenerate with them. Those within 0.3 eV can differ, since a flatter band nearby can outweigh that state.", "The rest of the states lies in shells that aren't named, such as most elements' outer s, or in no orbital, as between the atoms. Most metals' empty p shells aren't projected on, so their neighbours' counts and shares take in part of that weight.", "The remaining notes are on the crystal's structure and ground state.", "In our tests on oxides, the gap in r²SCAN with a U missed measured ones by 0.5 eV on average, and was about as often too wide as too narrow.", "r²SCAN+U can choose the wrong magnetic order, or give one to a crystal that really has none."], "caution": "The crystal's structure or ground state is in some doubt; see the notes after the results.", "structure": {"cell": {"a": 10.184, "b": 5.972, "c": 6.289, "beta": 123.66}, "sites": [["Na", "2a", 0, 0, 0], ["Na", "2b", 0, 0.5, 0], ["Na", "4e", 0.25, 0.25, 0], ["Ni", "2c", 0, 0, 0.5], ["Ni", "4f", 0.25, 0.25, 0.5], ["Mn", "2d", 0, 0.5, 0.5], ["O", "4i", 0.239, 0, 0.6817], ["O", "4i", 0.2744, 0, 0.2839], ["O", "8j", 0.0214, 0.2661, 0.3068]], "relaxed_in": "r²SCAN+U (U = 2.4 eV on Ni and 1.7 eV on Mn)", "starting_structure": "a guess, made by putting other elements into another crystal's structure, and relaxing or resizing it with learned potentials"}, "values": {"filled_shells": {"Ni 3d": {"electrons_per_atom": 8.1, "centre_eV": -3.34, "lower_mark_eV": -5.6, "upper_mark_eV": -1.3}, "Mn 3d": {"electrons_per_atom": 4.8, "centre_eV": -4.44, "lower_mark_eV": -6.3, "upper_mark_eV": -2.1}, "O 2p": {"electrons_per_atom": 5.1, "centre_eV": -3.22, "lower_mark_eV": -5.6, "upper_mark_eV": -1.1}}, "shares_within_0.3_eV_of_the_valence_band_top_percent": {"O 2p": 69, "Ni 3d": 28, "Mn 3d": 1, "the rest": 2}, "shares_within_0.3_eV_of_the_conduction_band_bottom_percent": {"O 2p": 54, "Ni 3d": 38, "Mn 3d": 1, "the rest": 6}, "shares_of_the_highest_filled_state_percent": {"O 2p": 72, "Ni 3d": 26, "Mn 3d": 1, "the rest": 1}, "shares_of_the_lowest_empty_state_percent": {"O 2p": 54, "Ni 3d": 39, "the rest": 7}, "other_spins_edge_below_the_valence_band_top_eV": 0.05, "other_spins_edge_above_the_conduction_band_bottom_eV": 1.55, "top_and_bottom_have_opposite_spins": false}, "ground_state": {"method": "r²SCAN+U", "program": "our DFT code", "energy_above_hull_meV_per_atom": 10, "magnetic_order": "ferrimagnetic", "kind_of_order_is_decided_in_this_method": false}, "notes_on_the_results": {"notes": ["The remaining notes are on the crystal's structure and ground state.", "The magnetic order is undecided, since the lowest states are too close to rank with confidence.", "The gap depends on the order: in r²SCAN+U and on the same k-points, another state, with a net moment of 1.0 μB per formula unit, has a gap that is 0.06 eV wider.", "The electrons with a U may settle in several states, and this is the lowest that a search found in this cell."]}, "run_times": {"this_property": ["Our DFT code, r²SCAN+U single point with density of states (16 atoms, 7×7×7 k-mesh, 13×13×13 k-mesh for the density of states, spin-polarised): 2.4 min on 16 vCPUs (Intel Xeon)."]}}